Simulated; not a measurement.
{"formula": "CdP2", "space_group": "P4_32_12", "property": "refractive index and optical absorption", "method": {"name": "r²SCAN by independent particles, moved to HSE06's gap, without excitons, local fields, phonons or spin–orbit coupling", "program": "dft", "known_error": "In our tests on 54 crystals with direct gaps over 1.2 eV, it missed the refractive index measured below the gap by 3% on average, while Abbe numbers were about a quarter too high, and absorption near the edge was often only half the measured."}, "notes": ["The onsets share the error of HSE06's gap. In our tests on 150 semiconductors to which it gave 1 to 4 eV, HSE06 missed the measured gap by 0.3 eV on average, and was up to about 1 eV too narrow in ionic ones.", "Coordinates of k are in the reciprocal axes of the conventional cell.", "The remaining notes are on the crystal's structure and ground state.", "The gap in r²SCAN is typically 20 to 30% too narrow, by our tests."], "structure": {"cell": {"a": 5.318, "c": 19.835}, "sites": [["Cd", "8b", 0.1264, 0.3478, 0.2016], ["P", "8b", 0.0202, 0.0231, 0.6261], ["P", "8b", 0.1925, 0.7147, 0.4348]], "relaxed_in": "r²SCAN", "starting_structure": "a calculated one from the Materials Project"}, "values": {"refractive_index_at_long_wavelengths": 2.91, "electronic_permittivity": 8.45, "refractive_index_at_589_nm": 3.29, "refractive_index_at_589_nm_by_polarisation": {"across c": 3.33, "along c": 3.23}, "birefringence_at_long_wavelengths": 0.059, "birefringence_at_589_nm": 0.098, "abbe_number": null, "onset_of_direct_absorption_at_1_per_μm_eV": 2.45, "onset_above_band_gap_eV": 0.31, "onset_of_direct_absorption_at_10_per_μm_eV": 2.71, "direct_absorption_at_589_nm_per_μm": 0, "efficiency_of_an_ideal_solar_cell_0.5_μm_thick_by_direct_absorption_percent": 12.1}, "measured": ["Measured on CdP2 (tetragonal): electronic permittivity 7.7 (single crystal, along c, 300 K, infrared reflectivity oscillator fit).", "Measured on CdP2 (tetragonal): electronic permittivity 8.1 (single crystal, in the basal plane, 300 K, infrared reflectivity oscillator fit).", "Measured: refractive index 3.422 (single crystal, at 632.8 nm, in the basal plane, 293 K).", "Measured: refractive index 3.281 (single crystal, at 632.8 nm, along c, 293 K)."], "ground_state": {"method": "r²SCAN", "program": "dft", "energy_above_hull_meV_per_atom": 0, "magnetic_order": "none"}, "notes_on_the_results": {"notes": ["Every transition is moved up by 0.50 eV, which makes the least direct gap 2.30 eV, as in HSE06. The band gap in HSE06 is 2.14 eV, and without phonons nothing is absorbed between the two.", "The transition across r²SCAN's least direct gap, at a point near k = (0.04, 0.04, 0), is weak: its Kane energy 2|p|²/m is 0.05 eV, as a mean over polarisations (0.08 across c and 0.00 along c). The first transition at that point whose mean Kane energy is 1 eV or more lies 1.34 eV higher.", "The polarisations' onsets lie close together: their spread, from where one reaches 1 per μm to where all do, is 0.03 eV.", "Up to 9 eV, the mean ε₂, smoothed, has a peak of 14 at 4.6 eV.", "The mean index rises by 0.6014 from 656 to 486 nm, for an Abbe number of 3.8, which doesn't count, since the crystal absorbs at or near those wavelengths.", "Sunlight (AM1.5G) offers 11.7 mA/cm² above the band gap of 2.14 eV, of which a film 500 nm thick on a mirror, with no reflection at its front, absorbs 7.2. With only the radiative loss of a perfect absorber with that gap, a film's efficiency would be 12.1%."]}, "run_times": {"this_property": ["HSE06 single point with band energies (24 atoms, 18 k-points, bands at 4 k-points): 2.1 min on 16 vCPUs (AMD EPYC).", "r²SCAN single point with independent-particle optics, 2 runs (24 atoms, 32 k-points): 27 s (1 k-point for the optics, 41 empty bands) and 7.3 min (104 empty bands) on 4 vCPUs (AMD EPYC).", "Together these used 65 vCPU-minutes."]}}